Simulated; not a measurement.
{"material": "amorphous Ta₆₂Hf₁₇Ge₁₁Si₁₀ oxide", "nominal_atomic_percent": {"Ge": 3.32, "Hf": 5.14, "O": 69.79, "Si": 3.02, "Ta": 18.73}, "how_its_cells_were_made": "The learned potential PET-MAD-S 1.6 cooled 6 melts of about 98 atoms (starting temperature 4100 to 4400 K) at 89 to 98 K/ps, with its pressure corrected to DFT's, to 45% of their starting temperature, and then to 300 K in a few ps. VASP, in r²SCAN+rVV10 without spin, then relaxed each glass's atoms and volume at 0 K. Springs kept the hot anions from pairing. So fast a quench leaves more disorder than a real glass has, and the composition may really crystallise or unmix.", "cell": "Number 2 of 6. One cell's values scatter about the glass's.", "atoms_in_the_cell": {"Ge": 3, "Hf": 5, "O": 67, "Si": 3, "Ta": 18}, "structure": {"method": "A learned potential's quench, last relaxed in r²SCAN+rVV10 by our DFT code.", "cubic_cell_side_angstrom": 11.135, "positions_angstrom": {"Ge": [[0.93, 1.39, 4.25], [10.19, 6.11, 9.36], [1.22, 8.27, 10.62]], "Hf": [[7.06, 5.0, 9.43], [8.89, 5.28, 6.33], [5.95, 10.96, 9.42], [6.85, 2.72, 6.91], [4.87, 9.57, 3.72]], "O": [[0.63, 8.37, 6.71], [2.7, 7.42, 10.89], [7.72, 1.97, 1.08], [10.56, 2.59, 0.52], [4.47, 9.79, 1.48], [2.52, 11.13, 1.83], [5.59, 7.93, 2.62], [2.97, 8.86, 3.25], [1.0, 4.49, 1.31], [9.03, 3.13, 3.11], [3.59, 7.81, 8.17], [8.04, 4.15, 7.9], [3.98, 0.48, 10.38], [9.58, 1.41, 9.49], [6.21, 0.0, 0.32], [0.83, 9.17, 0.91], [7.61, 9.34, 1.38], [4.38, 5.88, 4.15], [6.25, 8.68, 7.22], [3.89, 4.84, 1.69], [1.21, 2.23, 2.78], [2.68, 10.09, 6.47], [1.6, 9.42, 9.35], [6.83, 1.34, 8.38], [6.78, 9.34, 4.44], [7.63, 6.72, 6.15], [10.56, 1.8, 5.01], [4.41, 8.36, 5.26], [10.92, 7.56, 10.0], [7.81, 10.36, 9.32], [9.34, 4.75, 1.16], [3.63, 5.32, 9.41], [4.8, 2.42, 5.89], [10.29, 5.96, 7.64], [10.93, 4.75, 10.16], [5.61, 0.32, 2.77], [8.72, 1.75, 6.76], [7.98, 3.7, 5.39], [0.78, 10.82, 3.92], [4.4, 0.09, 4.97], [6.85, 5.39, 2.52], [10.31, 5.74, 4.96], [2.46, 4.23, 3.9], [3.25, 4.82, 6.4], [8.3, 10.22, 6.7], [3.9, 2.12, 2.71], [10.6, 10.78, 7.76], [2.14, 1.62, 5.51], [4.72, 10.78, 7.71], [6.38, 3.0, 3.11], [5.56, 3.98, 8.11], [6.93, 1.36, 5.14], [9.7, 0.12, 0.64], [9.53, 8.33, 5.24], [8.53, 6.21, 9.81], [5.29, 6.92, 0.47], [3.91, 2.05, 8.2], [5.9, 6.51, 9.03], [0.35, 8.14, 3.43], [2.09, 3.32, 9.09], [8.52, 0.51, 3.24], [0.85, 0.85, 10.44], [5.3, 8.97, 10.07], [2.97, 2.34, 0.46], [2.01, 0.62, 8.05], [1.88, 6.55, 5.06], [6.83, 4.17, 0.07]], "Si": [[2.98, 5.41, 4.88], [10.73, 4.19, 0.53], [10.45, 1.24, 10.82]], "Ta": [[4.09, 0.68, 1.27], [7.74, 3.81, 1.73], [3.66, 4.03, 8.06], [7.75, 8.66, 5.84], [1.09, 9.92, 7.65], [0.07, 7.36, 5.12], [5.9, 8.84, 0.79], [4.45, 8.96, 6.97], [8.75, 2.01, 4.55], [1.41, 9.54, 2.68], [8.01, 0.16, 1.48], [2.44, 1.6, 9.74], [5.15, 6.05, 2.41], [3.48, 0.87, 6.61], [8.78, 0.35, 8.07], [5.36, 1.79, 4.07], [2.45, 3.54, 2.09], [4.31, 7.07, 9.8]]}}, "density": {"method": "The volume that VASP's r²SCAN+rVV10 gave after the learned potential's quench.", "known_error": "It was 4% from the measured density (root mean square) in 45 oxide glasses and dense films.", "g_per_cm3": 6.64}, "thermal_conductivity": {"method": "Calculated by the harmonic theory of Allen and Feldman, in r²SCAN+rVV10 without spin, by our plane-wave PAW DFT code. That relaxed the cell's atoms again at its volume, to 0.003 eV/Å, and found its force constants by perturbation theory, at 500 eV and Γ. They were interpolated to 4×4×4 wavevectors, with the long-ranged forces of the Born charges. A mode's diffusivity sums its couplings to the others by the heat flux, and we gave that sum's delta function a Gaussian's standard deviation of 1.2 meV, which is four spacings of the lower half of the modes. The modes have Bose–Einstein statistics, and the structure is frozen at every temperature. Anharmonicity, the long free paths of sound waves, any electrons' heat and a film's interfaces are left out.", "known_error": "It usually reads low, and it failed its check on films. For about 55 bulk oxide glasses at room temperature, it gave a median 0.8 of the measured value, and 0.65 to 1.1 for eight in ten. About a quarter of those were measured as diffusivities, which we multiplied by our own heat capacities. For 19 oxide and nitride films the median was 0.8 too, but that range was 0.5 to 1.6, and it predicted the changes between one laboratory's films no better than assuming none. In–Zn and In–Ga–Zn oxides read 0.45 to 0.75, and no oxide of Hf or Zr could be checked. Other temperatures are nearly unchecked, and the cold values can be much lower still, as Si₃N₄'s was at 100 K.", "at_300_k_w_per_m_k": 0.645, "along_x_y_and_z_at_300_k_w_per_m_k": [0.645, 0.595, 0.694], "by_temperature_w_per_m_k": {"100 K": 0.347, "150 K": 0.457, "200 K": 0.538, "250 K": 0.598, "300 K": 0.645, "400 K": 0.707, "500 K": 0.744, "600 K": 0.768}}, "dielectric_response": {"method": "Perturbation theory in r²SCAN+rVV10 by our DFT code, on a shifted 2×2×2 mesh, with the ions' part from the harmonic modes at Γ. One soft mode can dominate that part in a cell.", "known_error": "These weren't themselves checked against measurements. In 356 oxide cells both constants were a median 2% above those of a method in VASP, whose static constant erred by about 25% against measured oxides. That one was 1.6 to 1.8 times too high for five of nine films with much La or Zr, and only 0.4 to 0.6 of the four highest measured constants, those of Nb₂O₅, SrTa₂O₆, LaLuO₃ and a bismuth borate.", "electronic_dielectric_constant": 3.72, "static_dielectric_constant": 12.6, "mean_born_charges_e": {"Ge": 4.0, "Hf": 4.91, "O": -2.28, "Si": 4.11, "Ta": 5.77}}, "run_times": ["r²SCAN+rVV10 relaxation, perturbation theory with a field and Allen–Feldman sums in our DFT code (96 atoms): 579 s on 16 vCPUs (AMD EPYC)."]}